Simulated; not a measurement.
{"formula": "Mg3(BO3)F3", "space_group": "P6_3/m", "property": "point defect", "of": {"defect": "Pm on Mg's site"}, "method": {"name": "HSE06 supercell at one k-point, with the atoms held where r²SCAN left them after a search in PBEsol, and corrected for its size, with the 4f electrons of Pm held in the core, as many as Pm³⁺ has", "program": "VASP 6.6.1, with our DFT code for the band gap and the permittivities, and pydefect 0.10.1 for the correction", "known_error": "This sort of defect wasn't checked systematically, but donors' levels deeper than 0.1 eV were 0.3 eV from measured ones on average, and anion vacancies' 0.5 eV; any level at which the 4f shell of Pm gains or loses an electron is missing, and so is any charge that needs one."}, "notes": ["Charges from +1 to −1 were calculated, in a supercell of 120 atoms whose images lie 10.8 Å apart. There, at one mean-value k-point, away from Γ, VASP relaxed eleven defect structures with PBEsol, and then, with r²SCAN, the best at each charge that the defect held. A relaxation stops, often at its first step in the second functional, once it is predicted to gain under 4 meV more in the first or 8 meV in the second, and that gain is counted. One that runs out of steps may have up to 50 meV left. The size correction (after Kumagai and Oba) uses a static permittivity of 5.3 to 5.6 by axis.", "The 4f electrons of Pm are held in the core, so any band edge, level or trapping that they would bring is left out.", "This Pm has its usual valence at a charge of +1, so at −1 the last electrons may be trapped on the host's atoms beside it. Only the nearest neighbours are listed, so longer bonds may be left out.", "The remaining notes are on the crystal's structure and ground state.", "The gap in r²SCAN is typically 20 to 30% too narrow, by our tests."], "caution": "Some of these results are doubtful; see the notes after them.", "values": {"host_band_gap_eV": 7.59, "stable_charges": null, "transition_levels": [{"charges": "+1/-1", "above_valence_band_eV": null, "below_conduction_band_eV": null}]}, "structure": {"cell": {"a": 8.806, "c": 3.088}, "sites": [["Mg", "6h", 0.367, 0.0299, 0.25], ["B", "2c", "1/3", "2/3", 0.25], ["O", "6h", 0.1545, 0.6042, 0.25], ["F", "6h", 0.3, 0.2101, 0.25]], "relaxed_in": "r²SCAN", "starting_structure": "a calculated one from the Materials Project"}, "ground_state": {"method": "r²SCAN", "program": "our DFT code", "energy_above_hull_meV_per_atom": 0, "magnetic_order": "none"}, "notes_on_the_results": {"notes": ["VASP then ran HSE06 on three of the defect's structures and on the perfect cell, with the atoms held. Those are the states that were stable in r²SCAN or might become so, and the hybrid hasn't tested any other charge. The valence-band top is the perfect cell's highest level, moved by r²SCAN's step from its k-point to the true top, and the gap of 7.6 eV is HSE06's by our DFT code.", "The study in r²SCAN has these doubts. At a charge of −1, but for the move of the conduction-band bottom to HSE06's, electrons are bound hardly more deeply than in the perfect crystal, if at all, and may lie on the host. So that charge isn't counted. Whether a charge more negative than +1 is stable isn't known, since that turns on an energy that this method can't give. The hybrid ran only on its structures, so a level beside a charge of −1 isn't settled here either.", "As the Fermi level rises through the gap, the defect's charge seems to go from +1 to −1. (+1/−1) isn't settled, and came out 5.99 eV above the valence-band top and 1.60 eV below the conduction-band bottom. It takes more than one electron at once (negative U), and there the charge 0 lies 0.24 eV higher.", "Counting from the valence-band top, the study from r²SCAN's energies, in the same gap, has (+1/−1) at 6.05 eV. Not all of that study's levels are settled.", "At a charge of +1, it has 3 F at 2.21 Å and 4 O at 2.28 to 2.77 Å, where Mg had 3 F at 1.95 to 1.99 Å and 3 O at 2.10 Å, and lies 0.4 Å off the site. At a charge of −1, it has 3 F at 2.21 to 2.34 Å, 3 O at 2.23 to 2.37 Å and 2 B at 2.67 Å, where Mg had 3 F at 1.95 to 1.99 Å and 3 O at 2.10 Å.", "HSE06 often makes so wide a gap too narrow, by a few tenths of an eV or, in the widest, by over 2 eV, so levels may lie further from one edge or both than is given, and one just inside the true gap may be missed."]}, "run_times": {"this_property": ["Our DFT code, r²SCAN single point (20 atoms, 72 k-points): 12 s on 4 vCPUs (Intel Xeon).", "Our DFT code, HSE06 single point with band energies (20 atoms, 54 k-points, bands at 1 k-point): 32 s on 16 vCPUs (AMD EPYC).", "Our DFT code, r²SCAN single point with band energies (20 atoms, 160 k-points, bands at 4 k-points): 13 s on 4 vCPUs (Intel Xeon).", "Our DFT code, r²SCAN DFPT Γ-point phonons, permittivity and Born charges with their ground state (20 atoms, 72 k-points, further k-points of its own for the field's response): 29 s on 16 vCPUs (AMD EPYC).", "pydefect, finite-size charge corrections, 12 runs: 2 to 3 s each on 4 vCPUs (AMD EPYC), summing to 35 s.", "Its runs, timed or not, include those on the perfect crystal, and the semilocal search for the defect's structures."]}}